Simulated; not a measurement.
{"formula": "LiCl", "space_group": "Fm-3m", "property": "the volume at which its energy is least, and the bulk modulus", "method": {"name": "AFQMC on the volume, starting from the crystal as relaxed in r²SCAN", "program": "Our DFT code; VASP 6.6.1", "by_quantity": ["bulk modulus: AFQMC, under hydrostatic pressure; in a supercell of 8 atoms, carried to the infinite crystal by the RPA", "volume: AFQMC; in a supercell of 8 atoms, carried to the infinite crystal by the RPA"], "in_general": "Auxiliary-field quantum Monte Carlo (AFQMC), without a constraint, in a supercell of up to 168 electrons, carried to the infinite crystal by Hartree–Fock and the random-phase approximation (RPA). It takes three volumes, without vibrations. For twelve simple crystals its volumes lay 0.9% above the measurements in Goldzak et al. (2022) on average, and r²SCAN's 1.2%. Its bulk moduli missed by 2% (at most 8%), and r²SCAN's by 3%. Our DFT code does the random walk, with harder atomic datasets than a ground state's, at their own cutoff. VASP gives Hartree–Fock and the RPA. Our own scripts choose the supercells, extrapolate in the basis and the k-mesh, and add the parts.", "caveats": ["Our DFT code calculated the energy by auxiliary-field quantum Monte Carlo (AFQMC) at 15.11, 16.70 and 18.46 Å³ per atom, in a supercell of 8 atoms at one k-point, with a basis made from PBEsol's orbitals. VASP carried it to the infinite crystal by the random-phase approximation (RPA) on Hartree–Fock orbitals.", "The errors are judged from the walk's noise, and from our tests on other crystals against measurements and in larger supercells."]}, "notes": ["Our DFT code calculated the energy by auxiliary-field quantum Monte Carlo (AFQMC) at 15.11, 16.70 and 18.46 Å³ per atom, in a supercell of 8 atoms at one k-point, with a basis made from PBEsol's orbitals. VASP carried it to the infinite crystal by the random-phase approximation (RPA) on Hartree–Fock orbitals.", "The errors are judged from the walk's noise, and from our tests on other crystals against measurements and in larger supercells. The curve's shape is r²SCAN's: the volume takes only its slope from AFQMC, and the bulk modulus its curvature too."], "structure": {"cell": {"a": 5.113}, "sites": [["Li", "4a", 0, 0, 0], ["Cl", "4b", 0.5, 0.5, 0.5]], "relaxed_in": "r²SCAN", "starting_structure": "a measured one from the Crystallography Open Database"}, "values": {"volume_by_AFQMC_in_Å³_per_atom": 16.35, "correction_by_AFQMC_to_the_volume_in_%": -2.1, "bulk_modulus_by_AFQMC_in_GPa": 39}, "notes_on_the_results": {"notes": ["Volume by AFQMC: 16.35 ± 0.22 Å³ per atom, with the atoms at rest, which is 2.1% smaller than r²SCAN's 16.70. That makes a = 5.076 ± 0.023 Å.", "Bulk modulus by AFQMC: 39 ± 4 GPa, at that volume. On the same path r²SCAN gives 35 GPa, at its own volume.", "From the smallest volume to the largest, AFQMC's energy changes by 13 meV per atom, and r²SCAN's by −3. Of AFQMC's, Hartree–Fock gives −68, the RPA's correlation 76 and the walk 5.", "Found in the same way, and set against r²SCAN's, the volume with Hartree–Fock alone is far over 5% larger, and with the RPA on Hartree–Fock orbitals it is about 1% smaller."], "on_the_method": {"uncertainty_of_the_calculation": {"bulk modulus": "4.0 GPa", "volume": "0.22 Å³ per atom"}}}, "run_times": {"this_calculation": ["Our DFT code, PBEsol ground state (2 atoms, 5×5×5 k-mesh): 3 s on 4 vCPUs (Intel Xeon).", "Our DFT code, r²SCAN relaxation in a fixed cell, 3 runs (2 atoms, 10×10×10 k-mesh, 1 step): 3 to 5 s each on 4 vCPUs (Intel Xeon), summing to 11 s.", "Our DFT code, free-projection AFQMC energy with its PBEsol orbitals, 3 runs (8 atoms, 1 k-point, 32 correlated electrons, 104 orbitals): from 1.7 min (statistical error of 0.6 meV per atom) to 4.4 min (statistical error of 0.5 meV per atom) on 16 vCPUs (Intel Xeon), summing to 10 min."]}}